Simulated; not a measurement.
{"fragment": "Si2H6", "formula": "Si2H6", "covered_by": "Ni*, 24 in the cell, or 22.9 a nm²", "face": "δ-Ni₂Si(100)", "about": "Part of a network of reactions for the thermal atomic layer deposition of Ni2Si on itself. The slab was cut from the crystal at rev-vdW-DF2's lattice (a = 5.016, b = 3.715, c = 7.040 Å), and is 6.9 Å thick, with its lowest 44% of atoms held and Ni outermost. In rev-vdW-DF2 it had the lowest surface energy, by only 1 to 3%, of 57 endings of 9 low-index faces that aren't polar, each in its smallest cell, at chemical potentials midway between those of the film's equilibria with its two neighbouring solids. In rev-vdW-DF2's tests of this slab with Cl, CO and an adatom, a finer k-mesh than the energies' moved an energy of adsorption by up to 0.007 eV (0.5%), a wider cell (where the site was the same) by 0.009 eV (0.7%), and more held layers by 0.07 eV (5.0%), where the percentages are of those energies' mean size. The film is taken to be this form of the crystal, though it may grow in another, or be amorphous.", "method": "Plane-wave PAW DFT in our DFT code. rev-vdW-DF2 made the structures and vibrations, from starts that learned potentials proposed, and r²SCAN+rVV10, optB88-vdW and RPBE are single points on those structures. optB88-vdW is close kin to rev-vdW-DF2, so their agreement shows little. RPBE has no dispersion, so it binds large fragments too weakly, to the slab and to each other. A star marks what is adsorbed. Energies are electronic, with no zero-point energy unless they say so. PET-MAD ran with D3 dispersion. The slab is Ni48Si24, with its lowest 32 atoms held, in a cell of 1.05 nm² by 27.5 Å, with a dipole correction. Its k-mesh is 2×2 shifted for structures and 3×3 for energies, which are extrapolated from a Gaussian smearing of 0.2 eV. Each energy had a search for lower electronic states. rev-vdW-DF2's also tested for a magnet, and the other methods have spin only where it found one. In a bond or a structure the slab's atoms are marked (s) and the layer's (l), and z is from the slab's highest atom under the layer alone. Atoms count as bonded within 1.22 times the sum of their covalent radii plus 0.1 Å, and hollows of different stacking aren't told apart. The layer serves as the surface. Its atoms stay near their places in the lowest arrangement found in which all touch the slab, and none of the slab's moves by over about 1.8 Å. Each energy is taken against that layer alone. Whatever the equation names is added to the whole layer. Whether such a layer would form, or last at a process's temperature, isn't tested here.", "the_layer_alone_in_rev-vdW-DF2": {"copies_by_their_bonds": {"Ni to 1 Ni": 8, "Ni to 3 Ni and 2 Si": 4, "Ni to 3 Ni": 4, "Ni to 1 Ni and 1 Si": 4, "Ni to 4 Ni and 1 Si": 4}, "contacts_of_bonding_length_between_copies": {"Ni–Ni": 72}}, "known_errors": ["Against 9 binding energies of H, O and small molecules on Ru, Rh and Ir, derived from measurements, the mean absolute error was 0.33 eV (29% of the mean size) in rev-vdW-DF2, 0.49 (43%) in r²SCAN+rVV10, 0.33 (29%) in optB88-vdW and 0.29 (25%) in RPBE. In rev-vdW-DF2, all of them were too strong. RPBE's error is mostly that of NH₃ and two alkanes, which it binds too weakly or not at all. In rev-vdW-DF2, 7 differences between them of over 0.2 eV (0.61 on average) were 25% off, and 100% had the right sign. So rev-vdW-DF2 missed our pass mark (0.2 eV and 25%, with differences under 50% off and 85% right in sign). Trends between faces are barely tested. No measured case had a halogen, a precursor or a large ligand, or was on Mo or a compound.", "That check is of clean faces. Among spectators only two values were checked, water's binding among O on Ru and CO's barrier to burning among O on Rh (with 0.44 of a layer, against the measured 0.5), and the mean absolute error was 0.18 eV (20% of the mean size) in rev-vdW-DF2, 0.33 (37%) in r²SCAN+rVV10, 0.18 (21%) in optB88-vdW and 0.27 (30%) in RPBE. These are too few for a pass.", "A lower arrangement may exist. A fragment that is no step's reactant has seldom had such a start.", "Of 161 random states and tops on covered faces, a search twice as long from another seed found one lower by over 0.1 eV for 29 (18%), by 1.12 eV at most, and only a higher one for 25. It found one for 1 of the 2 that had none.", "In 14 random cases with no spin in the narrower cells, VASP's r²SCAN+rVV10 gave the saddles' heights over their two ends within 0.008 eV of this program's on average (1.0% of their mean size), and 0.04 eV at worst."], "search": "The learned potential PET-MAD relaxed 40 starts. The starts brought the free molecule down onto the layer, so a lower form may lie behind a barrier. Another learned potential relaxed the lowest again, with more starts. DFT relaxed 3 of the proposed structures.", "outcome": "No minimum was found in which it and the layer both stay whole. In rev-vdW-DF2 the lowest of the starts that broke gave SiH3* + SiH* + 2 H*.", "run_times": ["a search for a fragment's layers with the learned potential PET-MAD (97 atoms): 2,556 s on 16 vCPUs (AMD EPYC).", "anneals by molecular dynamics, and relaxations with a learned potential, and not DFT (96 atoms): 114 s on one shared H100.", "relaxations with a learned potential, and not DFT, 2 runs (96 to 104 atoms): 1 to 19 s each on one shared H100.", "rev-vdW-DF2 relaxation of a slab in our DFT code, 7 runs (96 to 104 atoms): 242 to 890 s each on 16 vCPUs (AMD EPYC, Intel Xeon).", "rev-vdW-DF2 single point on a slab in our DFT code, with a search for lower electronic states, 3 runs (96 atoms): 281 to 377 s each on 16 vCPUs (AMD EPYC, Intel Xeon).", "a search for a fragment's poses with the learned potential PET-MAD (104 atoms): 372 s on 16 vCPUs (AMD EPYC).", "r²SCAN+rVV10 single point on a slab in our DFT code, with a search for lower electronic states (96 atoms): 3,176 s on 16 vCPUs (Intel Xeon).", "optB88-vdW single point on a slab in our DFT code, with a search for lower electronic states (96 atoms): 814 s on 16 vCPUs (Intel Xeon).", "RPBE single point on a slab in our DFT code, with a search for lower electronic states (96 atoms): 301 s on 16 vCPUs (Intel Xeon)."]}